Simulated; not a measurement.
{"formula": "MnSb2F12", "space_group": "P-1", "property": "orbital make-up of the electronic states", "method": {"name": "r²SCAN+U+rVV10 (U = 1.7 eV on Mn), with Löwdin's projections of the states", "program": "our DFT code", "known_error": "In our tests on eleven compounds of Cr to Ni, VASP's U, which acts on other orbitals than our DFT code's, gave the d states 1 to 9 points more of the valence edge, in one made the lowest empty state another band's, and moved the d states' centre up by up to 0.4 eV and the anion's p down by up to 0.6 in the five where those were compared, while another choice of orbitals often changes a share by 10 to 60% of itself."}, "notes": ["Our DFT code projects the states on free atoms' orbitals, made orthogonal by Löwdin's method, and our own script averages over energy, so counts and shares are approximate.", "A shell's centre is the mean energy of the middle 80% of its filled states, over all its element's atoms, and its marks are the means around their 10% and 90% points. Its count includes its share of the bonds, so a formally empty shell has one too.", "What a shell has below the lowest energy that is counted, as in the 2s bands of N, O and F, is left out, so its count can be short.", "Energies are from the valence-band top, and states are counted down to −12 eV, or −17 for Sb 5s. A shell may have gaps between its marks, so its centre is a mean and needn't be a level. Weight in a distant band can pull a mark far out, and the centre too.", "The U lowers the filled states of the shell that it acts on and raises the empty ones, so these figures depend on its size.", "The shares of the highest filled and the lowest empty state are means over any states that are degenerate with them. Those within 0.3 eV can differ, since a flatter band nearby can outweigh that state.", "The rest of the states lies in shells that aren't named, such as most elements' outer s, or in no orbital, as between the atoms. Most metals' empty p shells aren't projected on, so their neighbours' counts and shares take in part of that weight.", "These states are calculated without spin–orbit coupling, which would split Sb 5p.", "The remaining notes are on the crystal's structure and ground state.", "A crystal with this formula and space group has been made, but this one began from another, predicted structure, and needn't have the same arrangement of atoms.", "In our tests on five chlorides and bromides, the gap in r²SCAN with a U was up to 1.5 eV too narrow. We have tested no fluoride, whose gap may be several eV too narrow.", "r²SCAN+U+rVV10 can choose the wrong magnetic order, or give one to a crystal that really has none."], "values": {"filled_shells": {"Mn 3d": {"electrons_per_atom": 5.1, "centre_eV": -1.34, "lower_mark_eV": -4.7, "upper_mark_eV": 0.0}, "Sb 5s": {"electrons_per_atom": 0.6, "centre_eV": -8.86, "lower_mark_eV": -8.9, "upper_mark_eV": -7.4}, "Sb 5p": {"electrons_per_atom": 0.8, "centre_eV": -5.5, "lower_mark_eV": -6.2, "upper_mark_eV": -3.3}, "F 2p": {"electrons_per_atom": 5.6, "centre_eV": -3.55, "lower_mark_eV": -6.1, "upper_mark_eV": -2.1}}, "shares_within_0.3_eV_of_the_valence_band_top_percent": {"Mn 3d": 72, "F 2p": 24, "the rest": 3}, "shares_within_0.3_eV_of_the_conduction_band_bottom_percent": {"Sb 5s": 44, "F 2p": 29, "Sb 5p": 1, "the rest": 26}, "shares_of_the_highest_filled_state_percent": {"Mn 3d": 73, "F 2p": 24, "the rest": 2}, "shares_of_the_lowest_empty_state_percent": {"Sb 5s": 43, "F 2p": 27, "the rest": 29}}, "structure": {"cell": {"a": 5.007, "b": 5.01, "c": 9.334, "alpha": 79.96, "beta": 84.71, "gamma": 60.21}, "sites": [["Mn", "1a", 0, 0, 0], ["Sb", "2i", 0.3294, 0.2485, 0.2698], ["F", "2i", -0.0053, 0.7796, 0.6302], ["F", "2i", 0.0395, 0.5945, 0.1323], ["F", "2i", 0.3205, -0.0011, 0.1328], ["F", "2i", 0.3348, 0.535, 0.369], ["F", "2i", 0.3643, 0.7205, 0.8674], ["F", "2i", 0.3528, 0.1071, 0.6304]], "relaxed_in": "r²SCAN+U+rVV10 (U = 1.7 eV on Mn)", "starting_structure": "a calculated one from the Alexandria database"}, "ground_state": {"method": "r²SCAN+U+rVV10", "program": "our DFT code", "energy_above_hull_meV_per_atom": 0, "magnetic_order": "antiferromagnetic"}, "run_times": {"this_property": ["Our DFT code, r²SCAN+U+rVV10 single point with density of states (30 atoms, 45 k-points, 462-point k-mesh for the density of states, spin-polarised): 2.9 min on 16 vCPUs (AMD EPYC)."]}}